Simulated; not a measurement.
{"formula": "NaPrP2S6", "space_group": "P2_1/c", "property": "effective masses", "method": {"name": "r²SCAN without spin–orbit coupling or phonons, as the bare bands' conductivity masses, averaged over each edge's carriers at 300 K", "program": "Our DFT code and BoltzTraP2 26.3.1"}, "notes": ["A carrier's mass is the harmonic mean over directions.", "The distance to the next band is the least at one k-point, among the states within 0.1 eV of the edge.", "Real 4f levels, which are left out, can lie within the gap, and then take the place of a band edge.", "Coordinates of k are in the reciprocal axes of the conventional cell.", "The remaining notes are on the crystal's structure and ground state.", "Pr is calculated as trivalent, with its 4f electrons held in the core, so their moment and levels are left out. Its PAW file is pslibrary's, regenerated with an added f projector that was set by agreement with VASP.", "The gap in r²SCAN is usually too narrow, but the 4f levels that are left out, above all Pr's and Tb's, can really lie inside a wide gap, and make the real one narrower still."], "caution": "Some of these results are doubtful; see the notes after them.", "structure": {"cell": {"a": 11.769, "b": 7.469, "c": 11.222, "beta": 112.03}, "sites": [["Na", "4e", 0.1424, 0.1137, 0.3735], ["Pr", "4e", 0.3428, 0.6092, 0.5875], ["P", "4e", 0.1925, 0.6147, 0.2446], ["P", "4e", 0.3233, 0.1011, 0.7467], ["S", "4e", 0.0912, 0.5084, 0.3354], ["S", "4e", 0.1158, 0.6929, 0.0603], ["S", "4e", 0.2155, 0.211, 0.1294], ["S", "4e", 0.3033, 0.6854, 0.848], ["S", "4e", 0.4059, 0.1868, 0.9313], ["S", "4e", 0.4468, 0.5192, 0.1844]], "relaxed_in": "r²SCAN", "starting_structure": "a measured one from the Crystallography Open Database"}, "values": {"electron_mass_mₑ": 3.3, "electron_masses_by_direction_mₑ": {"along b": 2.3, "at 11° from [10−1]": 3.2, "at 14° from [101]": 6.5}, "electron_density_of_states_mass_mₑ": 4.2, "effective_density_of_conduction_states_at_300_K_per_cm3": 2.1e+20, "conduction_bottom_at": "Γ", "distance_to_the_next_conduction_band_eV": 0.0, "hole_mass_mₑ": 2.5, "hole_masses_by_direction_mₑ": {"at 11° from the normal to the ab plane": 1.9, "at 11° from a": 2.5, "along b": 3.7}, "hole_density_of_states_mass_mₑ": 5.1, "effective_density_of_valence_states_at_300_K_per_cm3": 2.9e+20, "valence_top_at": "near k = (0.3, 0.3, −0.36)", "distance_to_the_next_valence_band_eV": 0.0}, "ground_state": {"method": "r²SCAN", "program": "our DFT code", "energy_above_hull_meV_per_atom": 0, "magnetic_order_without_4f_moments": "none"}, "notes_on_the_results": {"on_the_method": {"known_error": "We have no test on bands as narrow as its electrons', whose masses depend strongly on the functional, and whose real carriers often hop as small polarons."}}, "run_times": {"this_property": ["Our DFT code, r²SCAN single point with band energies, 7 runs (40 atoms, 12 k-points): from 8 s (bands at 1 k-point) to 2.2 min (bands at 320 k-points) on 16 vCPUs (AMD EPYC), summing to 7.1 min.", "BoltzTraP2, band interpolation and Boltzmann transport (40 atoms, 17 bands, 453 irreducible k-points): 12 s on 4 vCPUs (AMD EPYC).", "Together these used 1.9 vCPU-hours."]}}